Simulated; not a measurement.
{"formula": "La5Ru19P12", "space_group": "P-62m", "property": "Mössbauer parameters", "of": {"nucleus": "99Ru"}, "method": {"name": "r²SCAN", "program": "dft", "known_error": "In our tests its isomer shifts missed 11 measured ones by 0.06 mm/s on average, of a range of 1.9."}, "notes": ["The parameters are for atoms at rest. Velocities are for the γ ray of 89.4 keV. The coupling is eQVzz, for the excited level's tabulated quadrupole moment Q of +231 mb (Stone, IAEA, INDC(NDS)-0833, 2021). A site's number counts its element's sites in the structure's order.", "The isomer shift is against Ru metal, from the density at the nucleus by a straight line that is fitted to the measured shifts of 11 sites. Four of those are complex ions, which we calculated in salts of our own choice. We haven't compared this nucleus's calculated couplings with measured ones."], "values": {"sites": {"Ru1": {"isomer_shift_mm_per_s": -0.16, "quadrupole_coupling_mm_per_s": 1.37, "Vzz_1e21_V_per_m2": 17.7, "asymmetry": 0, "Vzz_axis": "along c"}, "Ru2": {"isomer_shift_mm_per_s": -0.65, "quadrupole_coupling_mm_per_s": -0.7, "Vzz_1e21_V_per_m2": -9.01, "asymmetry": 0.59, "Vzz_axis": "at right angles to c (towards a neighbouring P)"}, "Ru3": {"isomer_shift_mm_per_s": -0.29, "quadrupole_coupling_mm_per_s": 0.21, "Vzz_1e21_V_per_m2": 2.74, "asymmetry": 0.39, "Vzz_axis": "at right angles to c"}, "Ru4": {"isomer_shift_mm_per_s": -0.4, "quadrupole_coupling_mm_per_s": 0.39, "Vzz_1e21_V_per_m2": 5.04, "asymmetry": 0.12, "Vzz_axis": "at right angles to c"}, "Ru5": {"isomer_shift_mm_per_s": -0.44, "quadrupole_coupling_mm_per_s": 0.22, "Vzz_1e21_V_per_m2": 2.8, "asymmetry": 0.53, "Vzz_axis": "at right angles to c"}}, "mean_isomer_shift_mm_per_s": -0.42}, "structure": {"cell": {"a": 12.625, "c": 4.026}, "sites": [["La", "2c", "1/3", "2/3", 0], ["La", "3g", 0.1832, 0, 0.5], ["Ru", "1a", 0, 0, 0], ["Ru", "3f", 0.5554, 0, 0], ["Ru", "3g", 0.7138, 0, 0.5], ["Ru", "6j", 0.1848, 0.8057, 0], ["Ru", "6k", 0.1237, 0.4919, 0.5], ["P", "3f", 0.3774, 0, 0], ["P", "3f", 0.81, 0, 0], ["P", "6k", 0.1708, 0.6965, 0.5]], "relaxed_in": "r²SCAN", "starting_structure": "a calculated one from the Materials Project"}, "ground_state": {"method": "r²SCAN", "program": "dft", "energy_above_hull_meV_per_atom": 4, "magnetic_order": "none"}, "notes_on_the_results": {"notes": ["By Löwdin's projections, Ru1's d orbitals hold 7.60 electrons, and dxy + dx²−y² − (dxz + dyz)/2 − dz² is −0.23, with z along the axis of Vzz; Ru2's d orbitals hold 7.39 electrons, and dxy + dx²−y² − (dxz + dyz)/2 − dz² is 0.00, with z along the axis of Vzz; Ru4's d orbitals hold 7.46 electrons, and dxy + dx²−y² − (dxz + dyz)/2 − dz² is −0.14, with z along the axis of Vzz. These counts move charge from anions to cations, so they compare only between sites with like neighbours, and to about 0.03 electron. A positive imbalance makes Vzz more positive, but uneven p orbitals, which aren't counted, often outweigh it."]}, "run_times": {"this_property": ["r²SCAN single point with electric field gradients, 2 runs (36 atoms): 39 s (160 k-points) and 68 s (208 k-points) on 16 vCPUs (AMD EPYC).", "r²SCAN single point (36 atoms, 192 k-points): 71 s on 16 vCPUs (AMD EPYC).", "Together these used 47 vCPU-minutes."]}}